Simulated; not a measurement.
{"material": "rock-salt CaO with 1 Ba for Ca in 16 formula units, stress-free", "wanted": "its permittivity, soft modes and gap, as a capacitor's dielectric", "series": ["rock-salt MO with 1 Ba for M in 16 formula units, stress-free: M changes", "rock-salt CaO with 1 M for Ca in 16 formula units, stress-free: M changes", "rock-salt CaO with n times 1 Ba for Ca, with its cations in a quasi-random order, stress-free: the share changes"], "method": "Plane-wave PAW DFT in VASP 6.6.1 (a patched build, r10), at 0 K and without spin, in a neutral periodic cell, Ca₁₅BaO₁₆. It has a cutoff of 600 eV, mostly the GW potentials, a correction for Pulay stress, and 16 k-points, moved a quarter of a step off Γ. The learned potential PET-MAD searched for distortions from 34 shaken starts, and PBEsol relaxed its lowest minimum. Each functional relaxed the atoms and the lattice itself, and went on downhill wherever a vibration at Γ was unstable, alone or with a strain, whose stiffness was taken from the learned potential. So only distortions with this cell's period were tried. Force constants are by central differences: along all 93 directions in PBEsol, and along the soft and polar ones (6 in r²SCAN+rVV10 and 9 in the LDA) in the others, with PBEsol's between the rest. Optical permittivities and Born charges are by perturbation theory, which VASP doesn't have for meta-GGAs. So each permittivity that is labelled r²SCAN+rVV10 has that functional's structure and forces, but PBEsol's optical part and Born charges on that structure. For fields of 1 MV/cm, the atoms are relaxed at fixed strain under the field's forces on their zero-field Born charges, with the symmetry that the field leaves. Gaps are on a finer mesh through Γ. A hybrid's is for the r²SCAN+rVV10 structure, as PBEsol's gap there plus the hybrid's change from it on a coarse mesh. The dielectric-dependent hybrid is PBE0 with its share of exact exchange set to 1 over PBEsol's mean optical permittivity there.", "definitions": "Permittivities are relative and at fixed strain, for one domain with classical ions at 0 K, and have no part from moving walls, hopping defects or carriers. a, b and c are the conventional axes of the ideal rock-salt structure, as this cell deforms them. Where it shears them, values along a, b and c are along the three perpendicular directions that lie nearest to them. A mean is a third of the trace. A numerical range is for every force constant being 0.1 eV/Å² stiffer or softer, and a permittivity is given as over a value where a direction that carries a dipole is too flat to resolve. The permittivity between two fields is the change in electric displacement over the change in field, each applied to the relaxed cell. An axis's soft mode is the lowest transverse vibration that gives at least a tenth of the ions' permittivity along it, or else the one that gives most. Where several give about a tenth, a slight change in the forces can change which that is. A negative frequency is an imaginary one. A polar distortion is one that allows a polarisation which the ions on their ideal sites wouldn't, and may be only a dopant's off-centring. Shifts are from the nearest ideal sites, less the anions' mean shift. Their polarisation has no part from the electrons, and includes that of the atoms that move around a dopant or vacancy, which isn't ferroelectricity. Space groups hold within 0.012 Å, and coordinations are Hoppe's effective ones. A cell's framework is the bonds of the cations on Ca's sites, up to 1.3 times each one's mean length. The cell counts as its phase while it keeps most of the ideal framework's bonds, gains few others, and keeps roughly its shape, so it may be tilted, distorted, or rebuilt around a dopant.", "known_errors": ["Against measurements, where the first method is judged by marks that were set beforehand. In these checks alone, a cell with any polar distortion counts as having a 1/ε of 0, since none of the measured crystals is ferroelectric.", "1/ε of rock-salt oxides at room temperature, in r²SCAN+rVV10, PBEsol and the LDA: 4 values are off by a mean 20%, 32% and 29%, or with signs −18%, −32% and −27% (mark 20%). That passes.", "1/ε between undoped oxides or their axes, in r²SCAN+rVV10, PBEsol and the LDA: 20 changes are off by 23%, 24% and 26% of their mean size (mark 50%); the sign is right in 20, 20 and 20 of 20 (mark 80%). That passes. Scored again afterwards, with each polar cell's own permittivity: 20 changes are off by 24%, 26% and 26% of their mean size; the sign is right in 20, 19 and 20 of 20.", "1/ε with doping or alloying, in rutile, perovskites and MgO, where Al in rutile has only a sign, in r²SCAN+rVV10, PBEsol and the LDA: 7 changes are off by 132%, 122% and 136% of their mean size (mark 50%); the sign is right in 8, 5 and 7 of 10 (mark 80%). That misses. Scored again afterwards, with each polar cell's own permittivity: 7 changes are off by 62%, 72% and 63% of their mean size; the sign is right in 8, 6 and 7 of 10.", "The permittivity in a field has no check against measurements for such oxides.", "Undoped oxides' soft modes at room temperature, in r²SCAN+rVV10, PBEsol and the LDA: 11 values are off by a mean 17%, 27% and 15%, or with signs −14%, −27% and −9% (mark 15%). That misses.", "Undoped oxides' lattice constants at room temperature, in r²SCAN+rVV10, PBEsol and the LDA: 12 values are off by a mean 0.2%, 0.3% and 1.2%, or with signs −0.2%, −0.3% and −1.2% (mark 0.5%). That passes.", "Undoped oxides' optical permittivity, which for the first method is PBEsol's on its structure, in r²SCAN+rVV10, PBEsol and the LDA: 7 values are off by a mean 15%, 16% and 15%, or with signs 15%, 16% and 15% (mark 10%). That misses.", "Undoped oxides' gaps, mostly optical ones, in HSE06, the dielectric-dependent hybrid, r²SCAN+rVV10, PBEsol and the LDA: 18 values are off by a mean 8%, 6%, 29%, 42% and 40%, or with signs −2.6%, 3.0%, −29%, −42% and −40% (mark 10%); 11 changes are off by 38%, 20%, 38%, 48% and 43% of their mean size (mark 50%); the sign is right in 10, 11, 10, 9 and 10 of 11 (mark 80%). That passes.", "A finer k-mesh moved a soft mode's force constant by up to 0.1 eV/Å² in rutile, anatase and SrTiO₃, which is about 3% of a permittivity of 100, and 30% of one of 1,000. Equivalent axes can differ by as much. Four cases were repeated whole on finer meshes, which moved their gaps by under 1%.", "In the first 63 repeats in Quantum ESPRESSO, with other potentials, PBEsol's 1/ε differed by a median 3%. Soft crystals differed more: KTaO₃'s permittivity was about 330 here and 2,500 there, and BaO's 109 and 75.", "A doped cell is one arrangement, and not an average over them. So the arrangement, and the cell's shape, can decide the sign of a change, and of a trend with the share.", "The learned potential slightly favours polar forms. Of the first 135 cells that were searched again from another seed, two ended lower, by 1 and 4 meV per formula unit. "], "static_permittivity_along_a_b_c": {"r²SCAN+rVV10": [17.2, 17.2, 17.2], "PBEsol": [19.7, 19.7, 19.7], "LDA": [18.9, 18.9, 18.9]}, "mean_static_permittivity": {"r²SCAN+rVV10": 17.2, "PBEsol": 19.7, "LDA": 18.9}, "optical_permittivity_along_a_b_c": {"PBEsol on the r²SCAN+rVV10 structure": [3.9, 3.9, 3.9], "PBEsol": [3.91, 3.91, 3.91], "LDA": [3.93, 3.93, 3.93]}, "along c (the most polarisable axis in PBEsol)": {"static_permittivity's_numerical_range": {"r²SCAN+rVV10": [16.9, 17.5], "PBEsol": [19.3, 20.1], "LDA": [18.5, 19.2]}, "permittivity_between_fields_of_±1_MV_per_cm": {"r²SCAN+rVV10": 17.2, "PBEsol": 19.7, "LDA": 18.8}, "polarisation_gained_in_each_field_uC_per_cm2": {"r²SCAN+rVV10": [1.44, 1.44], "PBEsol": [1.65, 1.65], "LDA": [1.58, 1.58]}, "energy_stored_in_each_field_J_per_cm3": {"r²SCAN+rVV10": [0.72, 0.72], "PBEsol": [0.83, 0.83], "LDA": [0.79, 0.79]}}, "soft_mode_along_a_b_c_per_cm": {"r²SCAN+rVV10": [238, 238, 238], "PBEsol": [223, 223, 223], "LDA": [106, 106, 106]}, "its_share_of_the_ions'_permittivity": {"r²SCAN+rVV10": [0.64, 0.64, 0.64], "PBEsol": [0.65, 0.65, 0.65], "LDA": [0.11, 0.11, 0.11]}, "the_cell's_lowest_and_highest_optical_vibration_per_cm": {"PBEsol": [106, 524]}, "gap_eV": {"r²SCAN+rVV10": 3.77, "PBEsol": 3.17, "LDA": 3.0, "HSE06": 4.97, "dielectric-dependent hybrid": 5.77}, "dielectric-dependent_hybrid's_share_of_exact_exchange": 0.256, "space_group": {"r²SCAN+rVV10": "Im-3m", "PBEsol": "Im-3m", "LDA": "Im-3m"}, "a_b_c_A": {"r²SCAN+rVV10": [4.833, 4.833, 4.833], "PBEsol": [4.82, 4.82, 4.82], "LDA": [4.762, 4.762, 4.762]}, "angles_deg": {"r²SCAN+rVV10": [90.0, 90.0, 90.0], "PBEsol": [90.0, 90.0, 90.0], "LDA": [90.0, 90.0, 90.0]}, "volume_per_formula_unit_A3": {"r²SCAN+rVV10": 28.23, "PBEsol": 27.99, "LDA": 27.0}, "mean_polar_shift_of_Ca_along_a_b_c_A": {"r²SCAN+rVV10": [0.0, 0.0, 0.0], "PBEsol": [0.0, 0.0, 0.0], "LDA": [0.0, 0.0, 0.0]}, "what_explains_them_in_r²SCAN+rVV10": {"by_element": {"Ca": {"mean_bond_A": 2.405, "shortest_bond_A": 2.275, "coordination": 5.9, "largest_shift_A": 0.04, "mean_PBEsol_born_charge_along_a_b_c_e": [2.36, 2.36, 2.36]}, "Ba": {"mean_bond_A": 2.558, "shortest_bond_A": 2.558, "coordination": 6.0, "largest_shift_A": 0.0, "mean_PBEsol_born_charge_along_a_b_c_e": [2.79, 2.79, 2.79]}, "O": {"largest_shift_A": 0.14, "mean_PBEsol_born_charge_along_a_b_c_e": [-2.39, -2.39, -2.39]}}, "framework's_bonds": {"ideal": 96, "lost": 0, "new": 0}, "valence_edge": {"over_the_mean_potential_at_the_oxygen_cores_eV": 121.33, "elements'_shares": {"O": 0.89, "Ba": 0.08}}, "conduction_edge": {"over_the_mean_potential_at_the_oxygen_cores_eV": 125.1, "elements'_shares": {"Ca": 0.91, "Ba": 0.06}}}, "changes": {"from": "rock-salt CaO, stress-free", "1000 over the mean static permittivity": {"r²SCAN+rVV10": -12.5, "PBEsol": -12.8, "LDA": -14.1, "methods_agree_on_the_sign": "yes"}, "the permittivity between fields of ±1 MV/cm along the most polarisable axis": {"r²SCAN+rVV10": 3.0, "PBEsol": 4.0, "LDA": 3.9, "methods_agree_on_the_sign": "yes"}, "the gap, in eV": {"r²SCAN+rVV10": -0.39, "PBEsol": -0.37, "LDA": -0.44, "HSE06": -0.37, "dielectric-dependent hybrid": -0.4, "methods_agree_on_the_sign": "yes"}}, "r²SCAN+rVV10_structure": {"cell_A": [[4.833, 4.833, 4.833], [4.833, 4.833, -4.833], [-4.833, 4.833, -4.833]], "fractional_positions": {"Ca": "0.2500 0.9969 0.7469; 0.9969 0.2500 0.2531; 0.9969 0.9969 0.0000; 0.9969 0.7562 0.7469; 0.9969 0.5031 0.4938; 0.5031 0.2500 0.7469; 0.2500 0.5031 0.2531; 0.2500 0.7500 0.5000; 0.5031 0.9969 0.5062; 0.7562 0.9969 0.2531; 0.7500 0.2500 0.5000; 0.7438 0.5031 0.7469; 0.5031 0.7438 0.2531; 0.5031 0.5031 0.0000; 0.7500 0.7500 0.0000", "Ba": "0.2500 0.2500 0.0000", "O": "0.0000 0.0000 0.5000; 0.9854 0.2500 0.7354; 0.9854 0.5146 0.0000; 0.5146 0.9854 0.0000; 0.2500 0.9854 0.2646; 0.5000 0.5000 0.5000; 0.0000 0.7500 0.2500; 0.2500 0.5146 0.7354; 0.2500 0.2500 0.5000; 0.5146 0.2500 0.2646; 0.7500 0.0000 0.7500; 0.5000 0.7500 0.7500; 0.2500 0.7500 0.0000; 0.7500 0.5000 0.2500; 0.7500 0.2500 0.0000; 0.7500 0.7500 0.5000"}}, "run_times": ["a search with the learned potential PET-MAD, 3 runs (16 to 32 atoms): 34 to 57 s each on 16 vCPUs (AMD EPYC, Intel Xeon).", "PBEsol relaxation in VASP, 2 runs (32 atoms): 234 to 387 s each on 32 vCPUs (AMD EPYC, Intel Xeon).", "PBEsol forces on displaced atoms in VASP (32 atoms): 954 s on 32 vCPUs (Intel Xeon).", "r²SCAN+rVV10 relaxation in VASP (32 atoms): 1,603 s on 32 vCPUs (AMD EPYC).", "PBEsol permittivity and Born charges by perturbation theory in VASP, 2 runs (32 atoms): 1,047 to 1,417 s each on 32 vCPUs (AMD EPYC, Intel Xeon).", "r²SCAN+rVV10 forces on displaced atoms in VASP, 2 runs (32 atoms): 460 to 1,605 s each on 32 vCPUs (AMD EPYC).", "r²SCAN+rVV10 relaxation under constant forces in VASP (32 atoms): 936 s on 32 vCPUs (Intel Xeon).", "r²SCAN+rVV10 levels on a fine mesh in VASP (32 atoms): 518 s on 32 vCPUs (AMD EPYC).", "PBEsol relaxation under constant forces in VASP (32 atoms): 282 s on 32 vCPUs (AMD EPYC).", "PBEsol levels on a fine mesh in VASP, 2 runs (32 atoms): 250 to 321 s each on 32 vCPUs (AMD EPYC, Intel Xeon).", "LDA relaxation in VASP, 2 runs (32 atoms): 229 to 1,214 s each on 32 vCPUs (AMD EPYC).", "LDA forces on displaced atoms in VASP, 2 runs (32 atoms): 264 to 488 s each on 32 vCPUs (AMD EPYC).", "LDA permittivity and Born charges by perturbation theory in VASP (32 atoms): 1,286 s on 32 vCPUs (AMD EPYC).", "LDA relaxation under constant forces in VASP (32 atoms): 321 s on 32 vCPUs (AMD EPYC).", "LDA levels on a fine mesh in VASP (32 atoms): 249 s on 32 vCPUs (AMD EPYC).", "HSE06 single point in VASP, 3 runs (16 to 32 atoms): 238 to 2,439 s each on 32 vCPUs (AMD EPYC, Intel Xeon).", "dielectric-dependent hybrid single point in VASP (32 atoms): 2,081 s on 32 vCPUs (Intel Xeon).", "PBEsol relaxation in VASP, 4 runs (16 atoms): 96 to 214 s each on 16 vCPUs (AMD EPYC).", "PBEsol forces on displaced atoms in VASP, 2 runs (16 atoms): 248 to 486 s each on 16 vCPUs (AMD EPYC).", "r²SCAN+rVV10 relaxation in VASP, 2 runs (16 atoms): 951 to 1,218 s each on 16 vCPUs (AMD EPYC).", "PBEsol permittivity and Born charges by perturbation theory in VASP, 2 runs (16 atoms): 528 to 1,070 s each on 16 vCPUs (AMD EPYC).", "r²SCAN+rVV10 forces on displaced atoms in VASP, 3 runs (16 atoms): 663 to 1,448 s each on 16 vCPUs (AMD EPYC).", "LDA relaxation in VASP, 2 runs (16 atoms): 184 to 287 s each on 16 vCPUs (AMD EPYC).", "LDA forces on displaced atoms in VASP, 2 runs (16 atoms): 131 to 439 s each on 16 vCPUs (AMD EPYC).", "PBEsol levels on a fine mesh in VASP, 2 runs (16 atoms): 185 to 188 s each on 16 vCPUs (AMD EPYC)."]}